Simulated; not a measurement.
{"material": "YCI", "space_group": "C2/m (12)", "method": "Plane-wave PAW DFT in our DFT code, on a perfect, fully ordered crystal, which may really be disordered, or stable only at another pressure or temperature. The main method, r²SCAN, relaxed it at 0 K within its space group, and searched its primitive cell for a lower electronic or magnetic state. Its Fermi surface is in r²SCAN, PBEsol, LAK (the meta-GGA of Lebeda, Aschebrock and Kümmel), HSE06 and r²SCAN with spin–orbit coupling, all from that structure and any moments, with no further search. Spin–orbit coupling is left out unless it's named. The interpolated bands were cut into sheets at a row of energies, for a thermal mean at 295 K, and Chambers's formula was summed over the electrons' semiclassical orbits on them, without magnetic breakdown. Except in any section on phonons, the scattering isn't calculated. Every state is assumed to have either the same mean free path λ or the same relaxation time, whose size then cancels from the weak-field Hall coefficient. The Hall tensors for assumed scattering in r²SCAN, PBEsol, LAK, HSE06 and r²SCAN with spin–orbit coupling, at 295 and 0 K, and any bands' parts of them, come instead from further runs, in which our own code summed the weak-field limit of Chambers's formula over the sheets' triangles, with no orbits. Those sheets were cut at the usual accuracy.", "definitions": "The Hall tensor R is that of E = (R B) × J, and is negative for electrons. Its mean is a third of its trace. The Hall density is 1/|eR|, from that mean, and counts the carriers only for a single round pocket. ρλ is the resistivity times an equal path, and its mean is that of the mean conductivity. The Hall mobility is the size of the mean R over the mean resistivity, so in an anisotropic metal it mixes directions. It's left out where the anisotropy is extreme, or puts it above the mobility for every choice of axes. The ballistic conductance is per area of the named plane. x lies along a, y in the plane of a and b, and z at right angles to both.", "tests": "Our tests, as shares of a Hall tensor's largest component (or of 0.5e-10 m³/C, if that is more), for assumed scattering: in the main method, finer meshes and sheets moved about 4,000 metals' tensors at 0 K by a median 0.3%, about one in 100 by over 10%, and the worst by 56%. Our own sum over the triangles stands in for the orbits where the usual sheets failed, where ρλ differs over tenfold between directions, or where the tensors at 0 and 295 K lie very far apart. In PBEsol, VASP with BoltzTraP2 repeated 131 cells of up to 8 atoms within a median 2.5% for equal paths and 5% for equal times, though a tenth were over about 20% off, and the worst 73%. The finer settings moved the mean transverse magnetoresistance at 100 T nm by a median 0.3% of itself and up to 20%, where it's over 0.001%. HSE06's k-mesh is twice as coarse as the others', and neither it nor the phonons' meshes were tested.", "lab_check": "Our Hall coefficients missed their lab check, which was fixed beforehand for equal paths. In 15 nonmagnetic compounds at room temperature, two of them silicides and none an aluminide, the main method's differed from the measured ones by a median 59%, with one sign wrong, and 5 of 14 elements' signs were wrong too. For equal times the compounds' differed by 57%, with no sign wrong. With the phonons' own scattering they differed by 39%, with no sign wrong, in the 14 that gave a value. Most of the measurements are of films or were read off figures, and three doubtful ones were left out. Other studies of three of our worst misses, which we looked for only afterwards, differ from those used by up to tenfold and lie nearer to ours, so these figures may overstate our errors up to twofold.", "doubts": ["Dispersion may matter to its structure, and was left out, so any weakly bound layers or chains may lie too far apart.", "Some of these results are doubtful; see the notes after them."], "with_the_phonons'_scattering": "Its phonons weren't calculated, so its stability is unchecked too.", "Hall_coefficient_at_295_K_for_assumed_scattering_1e-10_m3_C": {"r²SCAN": {"equal_mean_free_paths": {"xx": 48.6, "xz": -0.943, "yy": 7.23, "zx": -0.172, "zz": 3.45, "mean": 19.8}, "equal_relaxation_times": {"xx": 36.6, "xz": 8.55, "yy": 0.151, "zx": 0.101, "zz": 2.7, "mean": 13.2}}, "PBEsol": {"equal_mean_free_paths": {"xx": 66.8, "xz": -5.57, "yy": 4.91, "zx": -0.258, "zz": 4.64, "mean": 25.4}, "equal_relaxation_times": {"xx": 47.5, "xz": 9.99, "yy": -4.75, "zx": 0.066, "zz": 3.19, "mean": 15.3}}, "LAK": {"equal_mean_free_paths": {"xx": 47.5, "xz": -0.455, "yy": 6.54, "zx": -0.154, "zz": 3.12, "mean": 19.1}, "equal_relaxation_times": {"xx": 35.8, "xz": 8.04, "yy": 0.138, "zx": 0.109, "zz": 3.06, "mean": 13.0}}, "HSE06": {"equal_mean_free_paths": {"xx": 88.5, "xz": 2.62, "yy": 13.0, "zx": 0.116, "zz": 5.97, "mean": 35.8}, "equal_relaxation_times": {"xx": 49.1, "xz": 13.2, "yy": -2.86, "zx": 0.11, "zz": 6.16, "mean": 17.5}}, "r²SCAN with spin–orbit coupling": {"equal_mean_free_paths": {"xx": 51.2, "xz": 0.505, "yy": 7.11, "zx": -0.13, "zz": 3.29, "mean": 20.5}, "equal_relaxation_times": {"xx": 36.7, "xz": 8.65, "yy": 0.154, "zx": 0.103, "zz": 2.49, "mean": 13.1}}}, "its_mean_for_equal_paths": {"sign": "All 5 methods with a value have it positive, though they share that assumption.", "range_across_methods_1e-10_m3_C": 16.7, "as_percent_of_their_mean_size": 69.0}, "from_that_mean": {"r²SCAN": {"sign": "as of holes", "Hall_density_1e22_per_cm3": 0.316, "Hall_density_per_atom": 0.0807}, "PBEsol": {"sign": "as of holes", "Hall_density_1e22_per_cm3": 0.245, "Hall_density_per_atom": 0.0627}, "LAK": {"sign": "as of holes", "Hall_density_1e22_per_cm3": 0.327, "Hall_density_per_atom": 0.0837}, "HSE06": {"sign": "as of holes", "Hall_density_1e22_per_cm3": 0.174, "Hall_density_per_atom": 0.0445}, "r²SCAN with spin–orbit coupling": {"sign": "as of holes", "Hall_density_1e22_per_cm3": 0.304, "Hall_density_per_atom": 0.0776}}, "by_band_in_r²SCAN_for_equal_paths": {"about": "The bands near the Fermi level, upwards in energy, but for those with next to no part. Two that a screw axis sticks together on a face of the zone count as one.", "bands": [{"percent_of_the_conductivity": 50.9, "part_of_the_mean_Hall_coefficient_1e-10_m3_C": 28.6}, {"percent_of_the_conductivity": 49.1, "part_of_the_mean_Hall_coefficient_1e-10_m3_C": -8.85}]}, "magnetoresistance": {"about": "The rise of the resistivity in a field, in % and to no finer than 0.001, for equal paths. It depends only on the field times the path. A mean is over fields and currents along x, y and z. These values have no lab check.", "transverse_mean": {"r²SCAN": {"100 T nm": 1.8, "1000 T nm": 57.0}, "PBEsol": {"100 T nm": 2.0, "1000 T nm": 63.0}, "LAK": {"100 T nm": 1.7, "1000 T nm": 56.0}, "HSE06": {"100 T nm": 1.9, "1000 T nm": 67.0}, "r²SCAN with spin–orbit coupling": {"100 T nm": 1.7, "1000 T nm": 57.0}}, "longitudinal_mean": {"r²SCAN": {"100 T nm": 1.2, "1000 T nm": 25.0}, "PBEsol": {"100 T nm": 1.5, "1000 T nm": 30.0}, "LAK": {"100 T nm": 1.1, "1000 T nm": 25.0}, "HSE06": {"100 T nm": 1.5, "1000 T nm": 28.0}, "r²SCAN with spin–orbit coupling": {"100 T nm": 1.1, "1000 T nm": 25.0}}, "in_r²SCAN_at_100_T_nm": {"field along x": {"current along x": 0.23, "current along y": 0.74, "current along z": 2.7}, "field along y": {"current along x": 0.13, "current along y": 0.4, "current along z": 2.2}, "field along z": {"current along x": 1.7, "current along y": 3.2, "current along z": 2.9}}}, "Fermi_surface": {"r²SCAN": {"rho_lambda_1e-16_ohm_m2": {"xx": 18.8, "xz": 1.42, "yy": 36.7, "zx": 1.42, "zz": 472.0, "mean": 36.4}, "mean_speed_1e5_m_s": 5.53, "ballistic_conductance_1e15_S_m2": {"(001)": 0.0378, "(100)": 0.303, "(010)": 0.194, "(110)": 0.231, "(101)": 0.247, "(011)": 0.183, "(111)": 0.218}}, "PBEsol": {"rho_lambda_1e-16_ohm_m2": {"xx": 21.0, "xz": 1.65, "yy": 43.5, "zx": 1.65, "zz": 856.0, "mean": 41.8}, "mean_speed_1e5_m_s": 5.58, "ballistic_conductance_1e15_S_m2": {"(001)": 0.0275, "(100)": 0.268, "(010)": 0.166, "(110)": 0.199, "(101)": 0.217, "(011)": 0.157, "(111)": 0.188}}, "LAK": {"rho_lambda_1e-16_ohm_m2": {"xx": 18.9, "xz": 1.33, "yy": 36.7, "zx": 1.33, "zz": 435.0, "mean": 36.4}, "mean_speed_1e5_m_s": 5.42, "ballistic_conductance_1e15_S_m2": {"(001)": 0.0395, "(100)": 0.303, "(010)": 0.193, "(110)": 0.231, "(101)": 0.247, "(011)": 0.183, "(111)": 0.218}}, "HSE06": {"rho_lambda_1e-16_ohm_m2": {"xx": 22.0, "xz": -0.755, "yy": 43.6, "zx": -0.755, "zz": 1040.0, "mean": 43.2}, "mean_speed_1e5_m_s": 6.32, "ballistic_conductance_1e15_S_m2": {"(001)": 0.0242, "(100)": 0.257, "(010)": 0.164, "(110)": 0.194, "(101)": 0.209, "(011)": 0.155, "(111)": 0.183}}, "r²SCAN with spin–orbit coupling": {"rho_lambda_1e-16_ohm_m2": {"xx": 18.9, "xz": 1.46, "yy": 36.9, "zx": 1.46, "zz": 466.0, "mean": 36.5}, "mean_speed_1e5_m_s": 5.52, "ballistic_conductance_1e15_S_m2": {"(001)": 0.038, "(100)": 0.302, "(010)": 0.193, "(110)": 0.23, "(101)": 0.246, "(011)": 0.182, "(111)": 0.217}}}, "at_0_K": {"Hall_coefficient_1e-10_m3_C": {"r²SCAN": {"equal_mean_free_paths": {"xx": 101.0, "xz": 11.7, "yy": 3.16, "zx": 0.222, "zz": 5.81, "mean": 36.8}, "equal_relaxation_times": {"xx": 44.9, "xz": 12.0, "yy": 0.206, "zx": 0.139, "zz": 3.95, "mean": 16.4}}, "PBEsol": {"equal_mean_free_paths": {"xx": 125.0, "xz": 6.5, "yy": 8.89, "zx": 0.213, "zz": 8.25, "mean": 47.3}, "equal_relaxation_times": {"xx": 59.8, "xz": 16.1, "yy": -6.17, "zx": 0.108, "zz": 4.58, "mean": 19.4}}, "HSE06": {"equal_mean_free_paths": {"xx": 111.0, "xz": 4.36, "yy": 13.9, "zx": 0.189, "zz": 9.81, "mean": 44.7}, "equal_relaxation_times": {"xx": 56.3, "xz": 16.4, "yy": -3.44, "zx": 0.12, "zz": 7.78, "mean": 20.2}}}, "largest_change_of_a_component_with_finer_meshes_and_sheets_in_r²SCAN": {"equal_mean_free_paths": {"1e-10_m3_C": 0.47, "percent_of_the_largest_component": 0.5}, "equal_relaxation_times": {"1e-10_m3_C": 0.037, "percent_of_the_largest_component": 0.1}}}, "copper_calculated_likewise": {"Hall_coefficient_at_295_K_1e-10_m3_C": {"with_the_phonons'_scattering": {"r²SCAN": -0.399, "PBEsol": -0.389, "RPBE": -0.477}, "equal_mean_free_paths": {"r²SCAN": -0.357, "PBEsol": -0.358, "LAK": -0.35, "HSE06": -0.375}, "equal_relaxation_times": {"r²SCAN": -0.452, "PBEsol": -0.453, "LAK": -0.444, "HSE06": -0.472}}, "transverse_magnetoresistance_at_100_T_nm_percent": {"r²SCAN": 0.027, "PBEsol": 0.027, "LAK": 0.027, "HSE06": 0.028}}, "structure_in_r²SCAN": {"conventional_cell": {"lengths_A": [7.2986, 3.9101, 10.7671], "angles_deg": [90.0, 93.55, 90.0]}, "primitive_vectors_A": [[3.6493, -1.9551, 0.0], [3.6493, 1.9551, 0.0], [-0.6672, 0.0, 10.7464]], "fractional_sites": [["Y", 0.1464, 0.1464, 0.1281], ["Y", 0.8536, 0.8536, 0.8719], ["C", 0.4237, 0.4237, 0.03], ["C", 0.5763, 0.5763, 0.97], ["I", 0.1743, 0.1743, 0.6767], ["I", 0.8257, 0.8257, 0.3233]]}, "notes_on_the_results": {"doubts": ["In r²SCAN its ρλ differs 25-fold between directions, so a polycrystal's Hall coefficient can lie far from this mean.", "In r²SCAN, PBEsol, LAK, HSE06 and r²SCAN with spin–orbit coupling it conducts so poorly in some direction that the Hall components with the current or the Hall voltage along it, and so their mean, may be numerically unsure."]}, "run_times": ["r²SCAN relaxation of the crystal, with a search for lower electronic states, in our DFT code (6 atoms): 142 s on 32 vCPUs (AMD EPYC).", "r²SCAN Fermi sheets at 295 K, with their orbits in a magnetic field, in our DFT code (6 atoms): 123 s on 16 vCPUs (Intel Xeon).", "r²SCAN Fermi sheets at 0 K, with their orbits in a magnetic field, in our DFT code, 2 runs (6 atoms): 30 to 60 s each on 16 vCPUs (AMD EPYC).", "PBEsol Fermi sheets at 295 K, with their orbits in a magnetic field, in our DFT code (6 atoms): 32 s on 16 vCPUs (AMD EPYC).", "PBEsol Fermi sheets at 0 K, with their orbits in a magnetic field, in our DFT code (6 atoms): 29 s on 16 vCPUs (Intel Xeon).", "LAK Fermi sheets at 295 K, with their orbits in a magnetic field, in our DFT code (6 atoms): 58 s on 16 vCPUs (Intel Xeon).", "HSE06 Fermi sheets at 295 K, with their orbits in a magnetic field, in our DFT code (6 atoms): 77 s on 16 vCPUs (AMD EPYC).", "HSE06 Fermi sheets at 0 K, with their orbits in a magnetic field, in our DFT code (6 atoms): 86 s on 16 vCPUs (Intel Xeon).", "r²SCAN with spin–orbit coupling Fermi sheets at 295 K, with their orbits in a magnetic field, in our DFT code (6 atoms): 242 s on 16 vCPUs (Intel Xeon).", "r²SCAN Fermi sheets at 295 K, for the sum over their triangles, in our DFT code (6 atoms): 100 s on 16 vCPUs (Intel Xeon).", "PBEsol Fermi sheets at 295 K, for the sum over their triangles, in our DFT code (6 atoms): 46 s on 16 vCPUs (AMD EPYC).", "LAK Fermi sheets at 295 K, for the sum over their triangles, in our DFT code (6 atoms): 177 s on 16 vCPUs (Intel Xeon).", "HSE06 Fermi sheets at 295 K, for the sum over their triangles, in our DFT code (6 atoms): 196 s on 16 vCPUs (AMD EPYC).", "r²SCAN with spin–orbit coupling Fermi sheets at 295 K, for the sum over their triangles, in our DFT code (6 atoms): 435 s on 16 vCPUs (AMD EPYC).", "r²SCAN Fermi sheets at 0 K, for the sum over their triangles, in our DFT code (6 atoms): 107 s on 16 vCPUs (Intel Xeon)."]}